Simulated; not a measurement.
{"formula": "CoRh12Ir3", "space_group": "P4/mmm", "property": "band gap", "method": {"name": "HSE06, without phonons or spin–orbit coupling", "program": "dft", "known_error": "In our tests HSE06 closed several narrow gaps, of up to 0.3 eV, and an optical one of 0.75 eV. A zero can also be false where the real crystal has a lower symmetry."}, "notes": ["The remaining notes are on the crystal's structure and ground state.", "r²SCAN puts the magnetic metals Cr, Fe and Co too low in energy beside many of their compounds, so one that has been made can seem unstable, most of all where that element is among its competing phases.", "r²SCAN can give a metal moments that are too large, or that the real one lacks, and can choose the wrong order."], "structure": {"cell": {"a": 3.801, "c": 15.146}, "sites": [["Co", "1a", 0, 0, 0], ["Rh", "1c", 0.5, 0.5, 0], ["Rh", "1d", 0.5, 0.5, 0.5], ["Rh", "2h", 0.5, 0.5, 0.2488], ["Rh", "4i", 0, 0.5, 0.1225], ["Rh", "4i", 0, 0.5, 0.3738], ["Ir", "1b", 0, 0, 0.5], ["Ir", "2g", 0, 0, 0.2471]], "relaxed_in": "r²SCAN", "starting_structure": "a calculated one from the Alexandria database"}, "values": {"band_gap_eV": 0.0}, "ground_state": {"method": "r²SCAN", "program": "dft", "energy_above_hull_meV_per_atom": 19, "band_gap_eV": 0.0, "band_gap_with_spin_orbit_eV": 0.0, "magnetic_order": "antiferromagnetic"}, "run_times": {"this_property": ["HSE06 single point with band energies (32 atoms, 24 k-points, bands at 10 k-points, spin-polarised): 4.8 min on 32 vCPUs (Intel Xeon).", "HSE06 single point (32 atoms, 24 k-points, spin-polarised): 14 min on 16 vCPUs (Intel Xeon).", "Together these used 6.2 vCPU-hours."]}}